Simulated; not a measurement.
{"formula": "BrCl", "space_group": "Cmcm", "property": "Seebeck coefficient against doping and temperature", "of": {"carriers": "holes"}, "method": {"name": "Boltzmann equation at a constant relaxation time, on r²SCAN's bands with spin–orbit coupling and without rVV10", "program": "The DFT code and BoltzTraP2 26.3.1", "known_error": "In our only tests with gaps over 1 eV in r²SCAN, on three oxides and TiCoSb, whose gaps reach 2.2 eV, it fell short of all 14 measured coefficients, typically by a third."}, "notes": ["BoltzTraP2 interpolated the bands from 473 k-points that symmetry leaves distinct, and misses further points near the edges by about 1 meV.", "Each mass is that of one parabolic band with as many holes and the same conductivity or Seebeck coefficient.", "The values without an axis are for grains of all orientations side by side.", "While one sign of carrier conducts, the coefficient depends on how the relaxation time changes with energy, and not on its length. The second set of values has scattering in proportion to the density of states, which in doped crystals missed measurements by more, nearly always falling short, and sometimes had the wrong sign.", "Doping only moves the Fermi level in the static crystal's bands, which is crude at 10²¹ per cm³. Phonon drag and polarons are left out, and whether the crystal can be so doped or so heated isn't calculated.", "The remaining notes are on the crystal's structure and ground state.", "The gap of a halide in r²SCAN+rVV10 is typically 25 to 35% too narrow, by our tests."], "caution": "Some of these results are doubtful; see the notes after them.", "values": {"net_doping_per_cm3": [1e+18, 1e+19, 1e+20, 1e+21], "seebeck_coefficient_microvolt_per_K": {"300 K": [635, 437, 244, 87], "600 K": [731, 533, 336, 158], "900 K": [790, 592, 395, 207]}, "seebeck_coefficient_with_scattering_by_density_of_states_microvolt_per_K": {"300 K": [583, 386, 196, 48], "600 K": [668, 470, 274, 94], "900 K": [722, 523, 326, 139]}, "seebeck_coefficient_by_axis_microvolt_per_K": {"a": {"300 K": [640, 443, 250, 92], "600 K": [730, 532, 335, 150], "900 K": [773, 575, 377, 183]}, "b": {"300 K": [647, 449, 256, 98], "600 K": [761, 563, 368, 195], "900 K": [836, 638, 441, 255]}, "c": {"300 K": [633, 435, 242, 85], "600 K": [728, 530, 334, 156], "900 K": [788, 590, 393, 206]}}, "conductivity_over_relaxation_time_1e18_per_ohm_m_s": {"300 K": [0.017, 0.17, 1.6, 15], "600 K": [0.015, 0.15, 1.5, 13], "900 K": [0.012, 0.12, 1.2, 12]}, "conductivity_over_relaxation_time_by_axis_1e18_per_ohm_m_s": {"a": {"300 K": [0.0065, 0.065, 0.65, 6.4], "600 K": [0.006, 0.06, 0.6, 5.6], "900 K": [0.0049, 0.049, 0.49, 4.4]}, "b": {"300 K": [0.0029, 0.03, 0.3, 3.1], "600 K": [0.0031, 0.031, 0.31, 3.1], "900 K": [0.0031, 0.031, 0.31, 3.1]}, "c": {"300 K": [0.04, 0.4, 4.0, 35], "600 K": [0.035, 0.35, 3.5, 32], "900 K": [0.029, 0.29, 2.9, 27]}}, "undoped_seebeck_coefficient_microvolt_per_K": {"900 K": 220}, "undoped_seebeck_coefficient_with_scattering_by_density_of_states_microvolt_per_K": {"900 K": 475}, "undoped_seebeck_coefficient_by_axis_microvolt_per_K": {"a": {"900 K": 691}, "b": {"900 K": -730}, "c": {"900 K": 454}}, "undoped_conductivity_over_relaxation_time_1e18_per_ohm_m_s": {"900 K": 8.3e-05}, "undoped_conductivity_over_relaxation_time_by_axis_1e18_per_ohm_m_s": {"a": {"900 K": 2.5e-05}, "b": {"900 K": 5.4e-05}, "c": {"900 K": 0.00017}}, "undoped_carriers_of_each_sign_per_cm3": {"900 K": 4000000000000000.0}, "fermi_level_below_the_valence_band_top_eV": {"300 K": [-0.13, -0.07, 0.0, 0.11], "600 K": [-0.31, -0.19, -0.07, 0.08], "900 K": [-0.53, -0.35, -0.17, 0.03]}, "conductivity_mass_in_electron_masses": {"300 K": [1.7, 1.7, 1.7, 1.9], "600 K": [1.9, 1.9, 1.9, 2.1], "900 K": [2.3, 2.3, 2.3, 2.5]}, "seebeck_mass_in_electron_masses": {"300 K": [3.0, 3.0, 3.0, 3.1], "600 K": [3.1, 3.1, 3.2, 3.3], "900 K": [3.3, 3.3, 3.3, 3.4]}, "highest_power_factor_over_relaxation_time_1e10_W_per_m_K2_s": {"300 K": 12, "600 K": 34, "900 K": 49}, "doping_at_that_power_factor_per_cm3": {"300 K": 4e+20, "600 K": 1e+21, "900 K": 1e+21}, "seebeck_coefficient_at_that_power_factor_microvolt_per_K": {"300 K": 138, "600 K": 158, "900 K": 207}, "gap_of_these_bands_eV": 1.96}, "structure": {"cell": {"a": 6.391, "b": 4.568, "c": 7.703}, "sites": [["Br", "4a", 0, 0, 0], ["Cl", "4c", 0, 0.3131, 0.25]], "relaxed_in": "r²SCAN+rVV10", "starting_structure": "a calculated one from the Materials Project"}, "ground_state": {"method": "r²SCAN+rVV10", "program": "dft", "energy_above_hull_meV_per_atom": 0, "magnetic_order": "none"}, "notes_on_the_results": {"notes": ["The bands have a gap of 1.96 eV, against a gap of 1.96 eV without spin–orbit coupling.", "Within 0.3 eV of their top, the valence bands have maxima at the zone-boundary point k = (1, 0, 0) (one valley) and at the zone-boundary point k = (0.5, 0.5, 0.5) (2 valleys, shared by 2 bands, 0.27 eV lower). Here k is in the reciprocal axes of the conventional cell. Valleys with a barrier of under 15 meV between them count as one.", "The undoped values hang on the gap, and the coefficient above all on the assumption that electrons and holes have the same relaxation time. At 900 K they hold only for a perfect crystal, since a real one's defects can outnumber so few carriers. At 900 K the coefficient can be tens of μV/K off, since the sums count no state over 18 kT from the Fermi level. At 300 and 600 K the gap is too wide for the sums to give them.", "The highest power factor is sought among the dopings of 10¹⁷ to 10²¹ per cm³ that give the coefficient the carriers' own sign, and leave the Fermi level within 0.5 eV of the gap. At 600 and 900 K it is still rising at one of those limits.", "The remaining notes are on the crystal's structure and ground state.", "The crystal's relaxation began in space group Cmc2_1 with 4 atoms in the primitive cell, and ended within 0.03 Å of the higher symmetry of space group Cmcm."]}, "run_times": {"this_property": ["r²SCAN single point, 2 runs (4 atoms): 7 s (96 k-points) and 10 s (336 k-points) on 4 vCPUs (AMD EPYC).", "r²SCAN single point with band energies, 3 runs (4 atoms, 96 k-points): from 7 s (bands at 23 k-points) to 11 s (bands at 123 k-points) on 4 vCPUs (AMD EPYC), summing to 25 s.", "r²SCAN+SOC single point with band energies, 3 runs (4 atoms, 96 k-points): from 8 s (bands at 70 k-points) to 12 s (bands at 282 k-points) on 16 vCPUs (AMD EPYC), summing to 29 s.", "r²SCAN+SOC single point with band energies (4 atoms, 96 k-points, bands at 26 k-points): 16 s on 4 vCPUs (Intel Xeon).", "BoltzTraP2, band interpolation and Boltzmann transport (4 atoms, 6 bands, 473 irreducible k-points): 31 s on 4 vCPUs (AMD EPYC).", "BoltzTraP2, band interpolation and search for valleys (4 atoms, 6 bands, 473 irreducible k-points): 26 s on 4 vCPUs (AMD EPYC).", "Together these used 15 vCPU-minutes."]}}